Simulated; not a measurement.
{"formula": "FeSb2O4", "space_group": "P4_2/mbc", "property": "Mössbauer parameters", "of": {"nucleus": "121Sb"}, "method": {"name": "r²SCAN", "program": "dft", "known_error": "In our tests its isomer shifts missed 16 measured ones by 0.5 mm/s on average, and its quadrupole couplings missed 83 measured ones of various elements, three of them Sb's, by 10% in the median."}, "notes": ["The parameters are for atoms at rest. Velocities are for the γ ray of 37.13 keV. They are calculated without the U, on the structure and in the magnetic order that r²SCAN+U gave. The coupling is eQVzz, for the ground level's tabulated quadrupole moment Q of −543 mb (Stone, IAEA, INDC(NDS)-0833, 2021).", "The hyperfine field rests on the calculated magnetic order, leaves out its orbital and dipolar parts, and isn't given as a value. At Sb in Pd₂MnSb it was 15% too large (Phys. Rev. C 13, OSTI 7362589).", "The isomer shift is against InSb, from the density at the nucleus by a straight line that is fitted to the measured shifts of 16 sites. In our tests that line put InSb itself at +0.47 mm/s, and not at zero. How well it ranks similar crystals hasn't been tested.", "Spin–orbit coupling is left out, which can move the gradients at and beside Sb. In our tests it moved some heavy elements' by next to nothing, and Bi's in Bi₂Se₃ by over half.", "The gradients are those of the magnetic state, whose order, uneven filling of the orbitals or slight distortion can give a site a gradient or an asymmetry that the structure's symmetry forbids.", "The remaining notes are on the crystal's structure and ground state.", "In our tests on oxides, the gap in r²SCAN with a U missed measured ones by 0.5 eV on average, and was about as often too wide as too narrow.", "r²SCAN+U can choose the wrong magnetic order, or give one to a crystal that really has none."], "caution": "The crystal's structure or ground state is in some doubt; see the notes after the results.", "values": {"sites": {"Sb": {"isomer_shift_mm_per_s": -2.57, "quadrupole_coupling_mm_per_s": 16.36, "Vzz_1e21_V_per_m2": -37.3, "asymmetry": 0.12, "Vzz_axis": "at right angles to c", "contact_hyperfine_field_T": null}}}, "structure": {"cell": {"a": 8.694, "c": 5.916}, "sites": [["Fe", "4d", 0, 0.5, 0.25], ["Sb", "8h", 0.1661, 0.1768, 0], ["O", "8g", 0.1793, 0.6793, 0.25], ["O", "8h", 0.1398, 0.3987, 0]], "relaxed_in": "r²SCAN+U (U = 2.5 eV on Fe)", "starting_structure": "a measured one from the Crystallography Open Database"}, "measured": ["The measured quadrupole splitting of its Fe atoms is 2.11 mm/s, at 298 K, by Mössbauer spectroscopy, on a polycrystal (Bayliss et al., Journal of Physics: Conference Series, 2010)."], "ground_state": {"method": "r²SCAN+U", "program": "dft", "energy_above_hull_meV_per_atom": 0, "magnetic_order": "antiferromagnetic"}, "notes_on_the_results": {"notes": ["At Sb the calculation gives a contact hyperfine field of zero.", "By Löwdin's projections, Sb's valence shell holds 1.68 s and 1.97 p electrons, of which the p orbital along the axis of Vzz holds 0.89 electrons, and the two across it 0.54 each on average. These counts move charge from anions to cations, so they compare only between sites with like neighbours, and to about 0.03 electron. In our tests such counts followed large changes of a gradient, but not always those of about 10%. In a few test crystals an s electron was worth about −19 mm/s of shift, and a p electron +1.", "The remaining notes are on the crystal's structure and ground state.", "The electrons with a U may settle in several states, and this is the lowest that a search found in this cell."]}, "run_times": {"this_property": ["r²SCAN single point (28 atoms, 24 k-points, spin-polarised): 56 s on 4 vCPUs (AMD EPYC).", "r²SCAN single point, 2 runs (28 atoms, 90 k-points, spin-polarised): 48 to 56 s each on 16 vCPUs (AMD EPYC).", "r²SCAN single point with electric field gradients (28 atoms, 90 k-points, spin-polarised): 43 s on 16 vCPUs (AMD EPYC).", "Together these used 43 vCPU-minutes."]}}